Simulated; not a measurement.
{"title": "SiH₄(g) + Cl* → H* + SiH₃Cl(g), at a surface Si atom on Cl-covered Si(001)-2×1, strained by −3.0% in its plane", "sort": "exchange with a surface group", "process": "epitaxy on Si from the vapour, or its doping, pretreatment or contamination", "equation": "SiH₄(g) + Cl* → H* + SiH₃Cl(g)", "surface": "Cl-covered Si(001)-2×1, strained by −3.0% in its plane: rows of dimers, eight to a cell. Each dangling bond bears Cl. The site is a surface Si atom. In the equation, * marks a group on the surface.", "molecules": ["silane"], "series": [{"series": "exchange with a surface group, as the strain changes (reaction: SiH₄(g) + Cl* → H* + SiH₃Cl(g); crystal: Si; face: (001)-2×1; cover of the other sites: Cl; at a surface Si atom)", "what_changes": "the strain", "here": "strained by −3.0% in its plane"}, {"series": "exchange with a surface group, as the reaction changes (crystal: Si; face: (001)-2×1; cover of the other sites: Cl; strain: strained by −3.0% in its plane; at a surface Si atom)", "what_changes": "the reaction", "here": "SiH₄(g) + Cl* → H* + SiH₃Cl(g)"}], "method": {"slab": "The slab has 7 atomic layers, and was built, before its strain, at the bulk's r²SCAN+rVV10 lattice constants. Its lowest two layers are held, as is the underside's ending of H. The top's reconstruction and cover were chosen, and weren't tested against others. For this record DFT relaxed all but the 64 held atoms of the slab's 160 (Si₁₁₂H₃₂Cl₁₆), in a periodic cell of 14.91 by 14.91 Å at 90° (2.22 nm²) that is 27.5 Å high.", "dft": "Plane-wave PAW DFT in our DFT code, with a cutoff of 510 eV (around which the plane waves fade out), the single k-point (0.25, 0.25), Gaussian smearing of 0.02 eV and a dipole correction. Each gas is one molecule in a box, at the same cutoff. Structures were converged on r²SCAN+rVV10's own forces, to 0.03 eV/Å unless a doubt says otherwise, by our optimiser, in which a learned potential only chooses the next point. Each energy is then a single point with a search for lower electronic states, magnetic ones included. The values in HSE06-D3(BJ), rev-vdW-DF2, RPBE and ωB97M-V are such single points on r²SCAN+rVV10's structures, and not those methods' own minima or saddles. RPBE has no dispersion term, so can put a state that dispersion binds, as it does a large adsorbed molecule, far too high.", "search": "Paths were searched with the potential PET-MAD (PET-MAD-S 1.6, learned from r²SCAN without spin), with D3(BJ) added. From 1 choice of reacting atoms it relaxed 112 poses with the bonds half made, tried to climb from 17 of them to saddles, and drove the bonds from 10 other starts, and found 10 paths, repeats included. 2 of the lowest paths were then tried in DFT. The record gives one that runs downhill from the gas if there is one, and otherwise the lowest, preferring those without side reactions. Each saddle has a negative curvature in DFT, and was followed down on both sides. A lower path, or another reaction altogether, may exist. Any barrier between the gas and the path's start wasn't searched for in DFT.", "clusters": "A value “on a cluster” is the slab's in ωB97M-V, plus the named method's less ωB97M-V's on H13ClSi5, which is cut from each structure around the reacting atoms, with H on its 9 cut bonds. A gas is its own cluster. Those runs are our DFT code's, all-electron and scalar-relativistic, with the functionals in x2c-TZVPPall with added diffuse functions, and with no counterpoise correction. CCSD(T) is on restricted Hartree–Fock orbitals, with a frozen core and frozen natural orbitals, in x2c-TZVPPall, and MP2 adds the step to x2c-QZVPPall with diffuse functions, without extrapolating. Whatever the cluster leaves out, such as most of a molecule's binding by dispersion, stays the hybrid's. As a test of the cut, the change from r²SCAN+rVV10 to ωB97M-V in the barrier differs by 0.07 eV between cluster and slab, or 4% of that value.", "zero_point_terms": "They are harmonic, from the vibrations of 10 atoms at and around the reacting bonds, with all the others held. Each is for r²SCAN+rVV10's own states, and needn't suit a method whose value is between others.", "warnings": "The optimiser's points go through the program's interface for dynamics, which can warn of a trajectory's energy whenever the search jumps to an unrelated structure. A real change of electronic state at a given structure shows against its single point, and is then listed as a doubt."}, "known_errors": ["This sort of step hasn't been checked against measurements. Where 17 of our saddles' energies from the gas were set against experiments, mostly for small molecules on silicon and metals, r²SCAN+rVV10 was off by 0.38 eV on average (70% of their mean size), and too low in 16. On the same structures the error was 0.30 eV (55%) in rev-vdW-DF2, 0.28 eV (51%) in RPBE.", "In 94 random steps of this kind, a second search with two to four times the tries found a path more than 0.1 eV lower, or one with no barrier, in 6, where barriers averaged 1.0 eV. Six slower ones hadn't ended, and neither search can find a mechanism that wasn't among its routes.", "On our structures, mostly of non-metals, VASP's single points repeated 133 of r²SCAN+rVV10's barriers to 0.008 eV on average (1% of their mean size), and 159 reaction energies to 0.012 eV (1%). A finer k-mesh moved such values by under 0.01 eV on average (under 1%), and by 0.17 eV at most.", "Energies are electronic ones, extrapolated to no smearing, with no zero-point, thermal or entropy terms and no spin–orbit coupling. They hold for this slab and coverage, and the slab's size wasn't varied for this case."], "doubts": ["Some of these results are doubtful; see the notes after them."], "reacting_bonds": {"site_and_mechanism": "the two bonds swap partners", "bonds_to_form": ["H162–Si11", "Si161–Cl159"], "bonds_to_break": ["H162–Si161", "Si11–Cl159"]}, "outcome": "One saddle was found on the path.", "values": [{"quantity": "barrier", "definition": "The energy of the saddle less that of the path's start.", "eV": {"r²SCAN+rVV10": 1.65, "CCSD(T) on a cluster": 1.82, "HSE06-D3(BJ)": 1.61, "rev-vdW-DF2": 1.59, "RPBE": 2.14, "ωB97M-V": 1.75}, "agreement": "The slab's 4 methods with dispersion span 0.16 eV, or 10% of r²SCAN+rVV10's value.", "zero_point_term_to_add_eV": {"r²SCAN+rVV10": 0.02}}, {"quantity": "saddle's energy from the gas", "definition": "The energy of the saddle less that of the reactants apart. It's negative where the saddle lies below the gas's level.", "eV": {"r²SCAN+rVV10": 1.54, "CCSD(T) on a cluster": 1.69, "HSE06-D3(BJ)": 1.46, "rev-vdW-DF2": 1.47, "RPBE": 2.25, "ωB97M-V": 1.62}, "agreement": "The slab's 4 methods with dispersion agree on the sign, and span 0.16 eV, or 10% of r²SCAN+rVV10's value. RPBE, without dispersion, has the same sign as r²SCAN+rVV10.", "zero_point_term_to_add_eV": {"r²SCAN+rVV10": 0.04}}, {"quantity": "reverse barrier", "definition": "The energy of the saddle less that of the path's end.", "eV": {"r²SCAN+rVV10": 1.27, "CCSD(T) on a cluster": 1.56, "HSE06-D3(BJ)": 1.24, "rev-vdW-DF2": 1.17, "RPBE": 1.21, "ωB97M-V": 1.49}, "agreement": "The slab's 4 methods with dispersion span 0.32 eV, or 25% of r²SCAN+rVV10's value.", "zero_point_term_to_add_eV": {"r²SCAN+rVV10": -0.03}}, {"quantity": "largest rise", "definition": "Each method's own largest rise from one state to a later one, between the reactants and the products, among the states that it calculated. In r²SCAN+rVV10 it's from the path's start to the saddle.", "eV": {"r²SCAN+rVV10": 1.65, "CCSD(T) on a cluster": 1.82, "HSE06-D3(BJ)": 1.61, "rev-vdW-DF2": 1.59, "RPBE": 2.25, "ωB97M-V": 1.75}, "agreement": "The slab's 4 methods with dispersion span 0.16 eV, or 10% of r²SCAN+rVV10's value.", "zero_point_term_to_add_eV": {"r²SCAN+rVV10": 0.02}}, {"quantity": "adsorption energy", "definition": "The energy of the path's start less that of the reactants apart. It's negative where the gas binds, before it reacts. Only places near the reacting sites were searched.", "eV": {"r²SCAN+rVV10": -0.11, "CCSD(T) on a cluster": -0.13, "HSE06-D3(BJ)": -0.15, "rev-vdW-DF2": -0.11, "RPBE": 0.11, "ωB97M-V": -0.13}, "agreement": "The slab's 4 methods with dispersion agree on the sign, and span 0.04 eV, or 36% of r²SCAN+rVV10's value. RPBE, without dispersion, has the opposite sign to r²SCAN+rVV10.", "zero_point_term_to_add_eV": {"r²SCAN+rVV10": 0.02}}, {"quantity": "reaction energy", "definition": "The energy of the products apart less that of the reactants apart. It's negative where the step releases energy. The surface after was relaxed from this path's end, and may not be in its lowest form.", "eV": {"r²SCAN+rVV10": -0.05, "CCSD(T) on a cluster": -0.06, "HSE06-D3(BJ)": 0.0, "rev-vdW-DF2": -0.03, "RPBE": -0.27, "ωB97M-V": -0.05}, "agreement": "The slab's 4 methods with dispersion span 0.05 eV. RPBE, without dispersion, has the same sign as r²SCAN+rVV10.", "zero_point_term_to_add_eV": {"r²SCAN+rVV10": 0.03}}, {"quantity": "reaction energy before anything leaves", "definition": "The energy of the path's end less that of the reactants apart.", "eV": {"r²SCAN+rVV10": 0.28, "CCSD(T) on a cluster": 0.14, "HSE06-D3(BJ)": 0.22, "rev-vdW-DF2": 0.3, "RPBE": 1.03, "ωB97M-V": 0.13}, "agreement": "The slab's 4 methods with dispersion agree on the sign, and span 0.17 eV, or 61% of r²SCAN+rVV10's value. RPBE, without dispersion, has the same sign as r²SCAN+rVV10.", "zero_point_term_to_add_eV": {"r²SCAN+rVV10": 0.07}}, {"quantity": "desorption energy of what leaves", "definition": "The energy of the products apart less that of the path's end. It includes the surface's relaxation afterwards, and no barrier to it was searched for.", "eV": {"r²SCAN+rVV10": -0.33, "CCSD(T) on a cluster": -0.19, "HSE06-D3(BJ)": -0.22, "rev-vdW-DF2": -0.33, "RPBE": -1.3, "ωB97M-V": -0.17}, "agreement": "The slab's 4 methods with dispersion agree on the sign, and span 0.16 eV, or 48% of r²SCAN+rVV10's value. RPBE, without dispersion, has the same sign as r²SCAN+rVV10.", "zero_point_term_to_add_eV": {"r²SCAN+rVV10": -0.04}}], "rate_constants": {"about": "log₁₀ of rates in s⁻¹ over one saddle at one site, by harmonic transition-state theory. Each takes its method's energies, and r²SCAN+rVV10's quantum vibrations of the atoms that the zero-point terms cover, with those under 50 cm⁻¹ raised to that. The spread is that of the methods with dispersion. It isn't the whole error, since tunnelling, other paths, anharmonic motion and the other atoms' entropy are left out. None is given where a barrier is too low for the theory, or from a molecule that the method binds by under 3kT. They haven't been checked against measurements, and aren't rates of growth or etching.", "tables": [{"of": "From the gas over the saddle. It's for a free site and an ideal gas at 1 Torr, and holds while adsorbed molecules mostly desorb again. None is given where they would mostly fill the site.", "rates": [{"celsius": 400, "log10_per_second": {"r²SCAN+rVV10": -9.2, "CCSD(T) on a cluster": -10.3, "HSE06-D3(BJ)": -8.6, "rev-vdW-DF2": -8.7, "RPBE": -14.5, "ωB97M-V": -9.8}, "spread_in_decades": 1.7}, {"celsius": 600, "log10_per_second": {"r²SCAN+rVV10": -6.4, "CCSD(T) on a cluster": -7.3, "HSE06-D3(BJ)": -5.9, "rev-vdW-DF2": -6.0, "RPBE": -10.5, "ωB97M-V": -6.8}, "spread_in_decades": 1.4}, {"celsius": 800, "log10_per_second": {"r²SCAN+rVV10": -4.6, "CCSD(T) on a cluster": -5.3, "HSE06-D3(BJ)": -4.2, "rev-vdW-DF2": -4.3, "RPBE": -7.9, "ωB97M-V": -4.9}, "spread_in_decades": 1.1}, {"celsius": 1000, "log10_per_second": {"r²SCAN+rVV10": -3.3, "CCSD(T) on a cluster": -3.9, "HSE06-D3(BJ)": -3.0, "rev-vdW-DF2": -3.0, "RPBE": -6.1, "ωB97M-V": -3.6}, "spread_in_decades": 0.9}]}]}, "states": {"about": "All of these are r²SCAN+rVV10's, unless a key names another method. An atom's number is its place in the cell, and a bonded neighbour is any atom within about 1.3 times the sum of the covalent radii, which at a saddle can be a mere contact. Energies count from the surface before the step, with any arriving gas far away. An imaginary wavenumber is from DFT's curvature along a direction that the optimiser's model gave, so its size is a lower limit. Stiff vibrations are the harmonic ones above 1300 cm⁻¹, of the atoms around the reacting bonds alone. Bader's charges are left out where their basins were doubtful, and on a slab with covalent bonds between like atoms, where their signs can mislead. Löwdin's are on another scale, and are too positive by the electrons that their orbitals miss, as their mean shows. A slab's gap and edges are those of the whole thin slab at its k-points, surface states and underside included, so they aren't the material's own. Those points omit Γ, so they can overstate even the slab's gap, and serve only to compare states. Where a molecule has no bound empty level, its LUMO is a state of its box. The dipole is the whole cell's, and is positive where its positive end is on top.", "in_order": [{"state": "the surface before the step", "is": "a minimum", "lengths_Å": {"Si11–Cl159": 2.05}, "bonded_neighbours_Å": {"Si11": "Cl159 2.05, Si23 2.32, Si27 2.32, Si12 2.40", "Cl159": "Si11 2.05"}, "loewdin_charges_e": {"Si11": 0.37, "Cl159": -0.19, "mean of all atoms": 0.04}, "gap_eV": {"r²SCAN+rVV10": 1.55, "HSE06-D3(BJ)": 2.03}, "band_edges_from_the_vacuum_eV": {"r²SCAN+rVV10": {"highest_filled": -6.12, "lowest_empty": -4.57}, "HSE06-D3(BJ)": {"highest_filled": -6.48, "lowest_empty": -4.44}}, "dipole_e_Å": -1.08}, {"state": "the arriving gas", "is": "a molecule of SiH₄", "lengths_Å": {"H162–Si161": 1.48}, "stiff_vibrations_per_cm": [2237, 2242, 2243, 2244], "bonded_neighbours_Å": {"Si161": "H164 1.48, H163 1.48, H162 1.48, H165 1.48", "H162": "Si161 1.48"}, "loewdin_charges_e": {"Si161": 0.56, "H162": -0.08, "mean of all atoms": 0.05}, "homo_lumo_gap_eV": {"r²SCAN+rVV10": 8.81, "HSE06-D3(BJ)": 9.0}}, {"state": "the path's start", "is": "a minimum", "energy_eV": -0.11, "lengths_Å": {"H162–Si11": 4.26, "Si161–Cl159": 4.02, "H162–Si161": 1.48, "Si11–Cl159": 2.06}, "stiff_vibrations_per_cm": [2227, 2232, 2233, 2271], "bonded_neighbours_Å": {"Si11": "Cl159 2.06, Si27 2.33, Si23 2.33, Si12 2.40", "Cl159": "Si11 2.06", "Si161": "H162 1.48, H164 1.48, H165 1.48, H163 1.48", "H162": "Si161 1.48"}, "loewdin_charges_e": {"Si11": 0.37, "Cl159": -0.19, "Si161": 0.54, "H162": -0.09, "mean of all atoms": 0.04}, "gap_eV": {"r²SCAN+rVV10": 1.55, "HSE06-D3(BJ)": 2.03}, "dipole_e_Å": -1.1}, {"state": "the saddle", "is": "a saddle", "energy_eV": 1.54, "lengths_Å": {"H162–Si11": 1.62, "Si161–Cl159": 2.39, "H162–Si161": 1.74, "Si11–Cl159": 2.38}, "angles_deg": {"Si161–H162–Si11": 132, "Cl159–Si11–H162": 74, "H162–Si161–Cl159": 72, "Si11–Cl159–Si161": 80}, "imaginary_wavenumber_per_cm": 319, "stiff_vibrations_per_cm": [1634, 2191, 2222, 2280], "bonded_neighbours_Å": {"Si11": "H162 1.62, Si23 2.32, Si27 2.34, Si12 2.41, Cl159 2.38", "Cl159": "Si11 2.38, Si161 2.39", "Si161": "H163 1.47, H164 1.48, H165 1.49, H162 1.74, Cl159 2.39", "H162": "Si11 1.62, Si161 1.74"}, "loewdin_charges_e": {"Si11": 0.33, "Cl159": -0.25, "Si161": 0.72, "H162": -0.13, "mean of all atoms": 0.04}, "gap_eV": {"r²SCAN+rVV10": 1.55, "HSE06-D3(BJ)": 2.02}, "dipole_e_Å": -0.86}, {"state": "the path's end", "is": "a minimum", "energy_eV": 0.28, "lengths_Å": {"H162–Si11": 1.48, "Si161–Cl159": 2.07, "H162–Si161": 2.86, "Si11–Cl159": 3.38}, "stiff_vibrations_per_cm": [2228, 2248, 2263, 2267], "bonded_neighbours_Å": {"Si11": "H162 1.48, Si23 2.32, Si27 2.32, Si12 2.37", "Cl159": "Si161 2.07", "Si161": "H164 1.48, H165 1.48, H163 1.48, Cl159 2.07", "H162": "Si11 1.48"}, "loewdin_charges_e": {"Si11": 0.17, "Cl159": -0.25, "Si161": 0.76, "H162": -0.05, "mean of all atoms": 0.04}, "gap_eV": {"r²SCAN+rVV10": 1.57, "HSE06-D3(BJ)": 2.05}, "dipole_e_Å": -0.78}, {"state": "the surface after the step", "is": "a minimum", "lengths_Å": {"H162–Si11": 1.49}, "stiff_vibrations_per_cm": [2198], "bonded_neighbours_Å": {"Si11": "H162 1.49, Si27 2.32, Si23 2.32, Si12 2.39", "H162": "Si11 1.49"}, "loewdin_charges_e": {"Si11": 0.16, "H162": -0.01, "mean of all atoms": 0.04}, "gap_eV": {"r²SCAN+rVV10": 1.56, "HSE06-D3(BJ)": 2.04}, "band_edges_from_the_vacuum_eV": {"r²SCAN+rVV10": {"highest_filled": -6.1, "lowest_empty": -4.53}, "HSE06-D3(BJ)": {"highest_filled": -6.44, "lowest_empty": -4.4}}, "dipole_e_Å": -1.03}, {"state": "the leaving gas", "is": "a molecule of SiH₃Cl", "lengths_Å": {"Si161–Cl159": 2.05}, "stiff_vibrations_per_cm": [2247, 2255, 2256], "bonded_neighbours_Å": {"Cl159": "Si161 2.05", "Si161": "H163 1.48, H164 1.48, H165 1.48, Cl159 2.05"}, "loewdin_charges_e": {"Cl159": -0.26, "Si161": 0.8, "mean of all atoms": 0.06}, "homo_lumo_gap_eV": {"r²SCAN+rVV10": 7.31, "HSE06-D3(BJ)": 7.87}}]}, "structures": {"about": "Positions in Å of the reacting groups and the atoms that hold them, with the vacuum along +z. The slab is periodic in its plane, so two bonded atoms may be printed a cell apart. The minima and saddles are r²SCAN+rVV10's.", "the path's start": "Si11 8.13 7.46 15.20; Si12 10.52 7.46 15.19; Si23 7.53 5.59 13.94; Si27 7.53 9.32 13.94; Cl159 7.41 7.47 17.12; Si161 9.30 5.74 20.22; H162 9.43 5.52 18.76; H163 9.47 7.18 20.52; H164 7.95 5.30 20.66; H165 10.33 4.95 20.93", "the saddle": "Si11 8.12 7.42 15.22; Si12 10.53 7.48 15.15; Si23 7.54 5.60 13.91; Si27 7.57 9.30 13.93; Cl159 6.06 7.71 16.38; Si161 7.50 7.17 18.22; H162 8.39 6.94 16.74; H163 8.00 8.53 18.48; H164 6.25 6.87 18.95; H165 8.46 6.12 18.66", "the path's end": "Si11 8.18 7.41 15.20; Si12 10.55 7.45 15.17; Si23 7.55 5.60 13.91; Si27 7.54 9.32 14.03; Cl159 5.69 9.00 16.82; Si161 6.11 8.26 18.70; H162 7.80 7.25 16.62; H163 7.42 8.80 19.10; H164 5.03 8.72 19.61; H165 6.15 6.78 18.60"}, "notes_on_the_results": {"doubts": ["The products apart lie below the path's end, so the surface or the molecule has rearranged, and the desorption energy is no plain binding energy."]}, "run_times": ["relaxations with the learned potential PET-MAD and D3(BJ) (160 atoms): 47 s on 8 vCPUs (AMD EPYC).", "search for the step's paths with the learned potential PET-MAD and D3(BJ) (165 atoms): 2,700 s on 16 vCPUs (AMD EPYC).", "r²SCAN+rVV10 relaxation in our DFT code, with the learned potential PET-MAD choosing the steps, 3 runs (160 to 165 atoms): 71 to 157 s each on 16 vCPUs (AMD EPYC, AMD EPYC 9755, Intel Xeon).", "r²SCAN+rVV10 single point in our DFT code, with a search for lower electronic states, 6 runs (160 to 165 atoms): 98 to 452 s each on 16 vCPUs (AMD EPYC, Intel Xeon).", "r²SCAN+rVV10 relaxation of a molecule in our DFT code, with the learned potential PET-MAD choosing the steps, 2 runs (5 atoms): 19 to 21 s each on 8 vCPUs (AMD EPYC, AMD EPYC 9755).", "r²SCAN+rVV10 single point of a molecule in our DFT code, with a search for lower electronic states, 2 runs (5 atoms): 20 to 48 s each on 8 vCPUs (AMD EPYC, AMD EPYC 9755).", "r²SCAN+rVV10 search for saddles and their ends in our DFT code, with the learned potential PET-MAD choosing the steps (165 atoms): 1,053 s on 16 vCPUs (Intel Xeon).", "rev-vdW-DF2 single point of a molecule in our DFT code, with a search for lower electronic states, 2 runs (5 atoms): 10 to 22 s each on 8 vCPUs (AMD EPYC, AMD EPYC 9755).", "RPBE single point of a molecule in our DFT code, with a search for lower electronic states, 2 runs (5 atoms): 6 to 12 s each on 8 vCPUs (AMD EPYC, AMD EPYC 9755).", "HSE06-D3(BJ) single point of a molecule in our DFT code, with a search for lower electronic states, 2 runs (5 atoms): 15 to 40 s each on 8 vCPUs (AMD EPYC, AMD EPYC 9755).", "ωB97M-V single point of a molecule in our DFT code, with a search for lower electronic states, 2 runs (5 atoms): 37 to 82 s each on 8 vCPUs (AMD EPYC, AMD EPYC 9755).", "rev-vdW-DF2 single point in our DFT code, with a search for lower electronic states (160 atoms): 90 s on 16 vCPUs (AMD EPYC).", "RPBE single point in our DFT code, with a search for lower electronic states (160 atoms): 55 s on 16 vCPUs (AMD EPYC).", "HSE06-D3(BJ) single point in our DFT code, with a search for lower electronic states (160 atoms): 673 s on 16 vCPUs (AMD EPYC).", "a run of our DFT code that needed more memory, 2 runs (160 atoms): 708 to 2,517 s each on 16 vCPUs (AMD EPYC, Intel Xeon).", "ωB97M-V single point in our DFT code, with a search for lower electronic states (160 atoms): 2,613 s on 32 vCPUs (AMD EPYC 9755).", "rev-vdW-DF2 single points on 4 structures in our DFT code, with a search for lower electronic states (165 atoms): 477 s on 16 vCPUs (AMD EPYC).", "RPBE single points on 4 structures in our DFT code, with a search for lower electronic states (165 atoms): 645 s on 16 vCPUs (Intel Xeon).", "HSE06-D3(BJ) single points on 4 structures in our DFT code, with a search for lower electronic states (165 atoms): 4,401 s on 16 vCPUs (AMD EPYC).", "ωB97M-V single points on 4 structures in our DFT code, with a search for lower electronic states (165 atoms): 10,663 s on 32 vCPUs (AMD EPYC 9755).", "r²SCAN+rVV10 force constants by finite differences in our DFT code, 5 runs (160 to 165 atoms): 336 to 1,563 s each on 16 vCPUs (AMD EPYC, AMD EPYC 9755, Intel Xeon).", "r²SCAN+rVV10 force constants by finite differences in our DFT code, 2 runs (5 atoms): 48 to 162 s each on 8 vCPUs (AMD EPYC, AMD EPYC 9755).", "single points of a molecule or a capped cluster in HSE06-D3(BJ), ωB97M-V, r²SCAN+rVV10, in a triple-zeta basis, in our DFT code, 7 runs (5 to 19 atoms): 3 to 43 s each on 8 vCPUs (AMD EPYC, Intel Xeon).", "CCSD(T) of a molecule or a capped cluster in a triple-zeta basis, with MP2 in a quadruple-zeta one, in our DFT code, 4 runs (5 to 14 atoms): 4 to 113 s each on 8 vCPUs (AMD EPYC, Intel Xeon).", "CCSD(T) of a molecule or a capped cluster in a triple-zeta basis, with MP2 in a quadruple-zeta one, in our DFT code, 3 runs (19 atoms): 81 to 162 s each on 16 vCPUs (Intel Xeon)."]}